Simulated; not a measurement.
{"formula": "AuSe2O5", "space_group": "C2/c", "property": "band gap and magnetic moments under pressure", "method": {"name": "r²SCAN+rVV10, from cells of slightly less and more volume with the shape and atoms relaxed, at 0 K", "program": "dft", "known_error": "In our tests of r²SCAN on nine mostly stiff crystals without moments, the gap's dE/d ln V was on average 1.0 eV from the measured one and its dE/dP 7 meV per GPa, though a soft crystal's error per GPa can be many times that, and those tests say nothing of a magnet's slopes."}, "notes": ["Its molecules, chains or layers are only weakly bound to one another, so the modulus, and any slope per GPa, is rough.", "The slopes leave out spin–orbit coupling, which can change them.", "The remaining notes are on the crystal's structure and ground state.", "Without a U, the gap in r²SCAN+rVV10 of a compound with moments on an open d shell can be several times too narrow.", "r²SCAN+rVV10 can choose the wrong magnetic order, or give one to a crystal that really has none."], "caution": "Some of these results are doubtful; see the notes after them.", "values": {"gap_slope_with_pressure_meV_per_GPa": -16.0, "gap_slope_with_log_volume_eV": 0.45, "least_direct_gap_slope_with_log_volume_eV": 0.45, "log_moment_slope_with_log_volume": -0.15, "hydrostatic_bulk_modulus_GPa": 27.9}, "structure": {"cell": {"a": 12.244, "b": 5.807, "c": 7.086, "beta": 108.6}, "sites": [["Au", "4a", 0, 0, 0], ["Se", "8f", 0.1417, 0.4188, 0.326], ["O", "4e", 0, 0.5493, 0.25], ["O", "8f", 0.1324, 0.2423, 0.511], ["O", "8f", 0.1332, 0.2438, 0.1329]], "relaxed_in": "r²SCAN+rVV10", "starting_structure": "a guess, made by putting other elements into another crystal's structure, and relaxing or resizing it with learned potentials"}, "ground_state": {"method": "r²SCAN+rVV10", "program": "dft", "energy_above_hull_meV_per_atom": 56, "band_gap_eV": 0.63, "band_gap_with_spin_orbit_eV": 0.6, "magnetic_order": "antiferromagnetic"}, "notes_on_the_results": {"notes": ["With 2% less and more volume (steps of 0.02 in ln V), and the shape and atoms relaxed, in the same magnetic order, the pressure changes by +0.60 and −0.51 GPa, which is a bulk modulus of 27.9 GPa. Each 1% of volume changes a by 0.34%, b by 0.27% and c by 0.38%, and the angles too.", "The r²SCAN+rVV10 gap changes by −10 meV when squeezed and by +8 meV when stretched, so dE/d ln V is 0.45 eV and dE/dP is −16.0 meV per GPa.", "The gap stays direct, so the least direct gap has nearly the same slope.", "The integral of the spin density's size, which is 0.11 μB per atom, changes by +0.28% when squeezed and by −0.32% when stretched, so d ln m/d ln V is −0.15.", "A slope of under 1 eV in the volume is within the method's error, so even its sign is unsure."]}, "run_times": {"this_property": ["r²SCAN+rVV10 relaxation in a fixed cell, 7 runs (32 atoms, 105 k-points, spin-polarised): from 25 s (1 step) to 89 s (5 steps) on 16 vCPUs, summing to 6.1 min.", "r²SCAN+rVV10 single point with band energies, 3 runs (32 atoms, 105 k-points, bands at 37 k-points, spin-polarised): 26 to 36 s each on 16 vCPUs (AMD EPYC), summing to 88 s.", "Together these used 2.0 vCPU-hours."]}}